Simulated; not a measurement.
{"formula": "Mg2Pd8As", "space_group": "Immm", "property": "optical response and colour of a metal", "method": {"name": "r²SCAN", "program": "dft", "known_error": "In our tests on 21 metals, its reflectance near 633 nm missed the measured one by 4 percentage points in the median, but by 19 to 28 in copper, TiN and AuAl₂, and in an earlier test by 38 in VN."}, "notes": ["The spectrum is that of independent particles, without local fields or spin–orbit coupling. The free electrons' damping isn't calculated, but taken as 0.1 eV. The transitions between bands are smeared by 0.1 eV, and their lifetimes, which would smooth peaks and dips, are left out.", "A reflectance is a flat surface's at normal incidence, and the colour is that of its mirror reflection in daylight. They and ε are means over polarisations. The film is free-standing and has that mean ε, and the sunlight is AM1.5G. The sphere is far smaller than the wavelength, and a value for a range is a mean over photon energy.", "The lowest plasmon is taken as the first energy at which ε₁ rises through zero with an ε₂ under 2, or under 5 if that zero is sharp."], "structure": {"cell": {"a": 4.473, "b": 5.684, "c": 13.522}, "sites": [["Mg", "4i", 0, 0, 0.189], ["Pd", "4g", 0, 0.2454, 0], ["Pd", "4j", 0.5, 0, 0.3165], ["Pd", "8l", 0, 0.2612, 0.3619], ["As", "2c", 0.5, 0.5, 0]], "relaxed_in": "r²SCAN", "starting_structure": "a calculated one from the Alexandria database"}, "values": {"unscreened_plasma_energy_of_free_electrons_eV": 4.26, "least_unscreened_plasma_energy_over_polarisations_eV": 3.97, "polarisation_of_plasmon_and_onset": "along c", "lowest_plasmon_eV": null, "interband_onset_eV": null, "reflectance_percent": {"450 nm": 53, "550 nm": 58, "633 nm": 61, "650 nm": 61}, "permittivity_at_633_nm": {"ε1": -6.9, "ε2": 19}, "interband_ε2": {"0.5 eV": 57, "0.75 eV": 47, "1 eV": 44, "1.25 eV": 32, "1.5 eV": 26, "2 eV": 18, "3 eV": 10, "5 eV": 5.3}, "plasmonic_quality_−ε1/ε2_at_633_nm": 0.37, "colour_CIELAB": {"L*": 81, "a*": 0, "b*": 5, "C*": 5}, "sunlight_absorbed_by_an_opaque_piece_percent": 37, "daylight_through_a_10_nm_film_percent": 27, "width_of_hyperbolic_range_eV": 0.0, "absorption_of_a_small_sphere_in_water_um2_per_um3": {"400 to 700 nm": 20, "700 to 1350 nm": 4.7}, "mean_interband_ε2_from_800_to_2500_nm": 41}, "ground_state": {"method": "r²SCAN", "program": "dft", "energy_above_hull_meV_per_atom": 57, "magnetic_order": "none"}, "notes_on_the_results": {"notes": ["The free electrons' plasma energy is 4.26 eV (4.2 along a, 4.0 along b and 4.6 along c). The plasmon is given for light polarised along c, where the crystal conducts best. That polarisation's ε₁ first rises through zero at 7.67 eV, but with an ε₂ of 3.0 that is too damped to count as a plasmon. With such a loss a zero counts only if its width is under a fifth of its energy, and this one's width is more than that energy. That polarisation has no plasmon up to 24 eV.", "For light polarised along c, the ε₂ of the transitions between bands is already over 1 at 0.3 eV, the lowest energy that is looked at, so no onset is given.", "At 633 nm, depending on the polarisation, it reflects 61% along a, 63% along b and 60% along c, a contrast of 3 points.", "The absorption of a small sphere of it in water has no strong, clear peak between 0.5 and 5 eV, but rises to 83 μm² per μm³ by 5 eV. The sphere's plasmon needs ε₁ near −3.5 and a small ε₂.", "From 6.81 eV to 8 eV, the highest that is looked at, ε₁ is negative for one polarisation and positive for another, and that is the widest of several such stretches. But to count as hyperbolic it has to be larger in size than ε₂ in both, and no such range is 0.05 eV wide. Within that stretch it comes nearest at 7.88 eV, where ε is 0.33 + 2.5i along a, −0.38 + 2.9i along b and 0.08 + 2.9i along c."]}, "run_times": {"this_property": ["r²SCAN single point with independent-particle optics (11 atoms, 432 k-points, 184 bands, k·p interpolation between the k-points): 4.4 min on 4 vCPUs (Intel Xeon)."]}}